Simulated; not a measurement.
{"formula": "LaAgAl", "space_group": "P-62m", "property": "relaxed structure and formation energy", "method": {"name": "r²SCAN", "program": "dft", "known_error": "On alloys and other crystals with few anions or none in our tests, it missed measured formation enthalpies by 0.05 eV per atom and volumes by 1.5% on average. Its competing phases and elements may have used any of our builds. Put on one zero, their energies agreed within 0.13 meV per atom in nine of ten, but about one magnetic run in fifty ended in another state."}, "notes": ["A learned potential took the relaxation's first steps, and DFT finished it. No distortion of lower symmetry was looked for, except any that an order of spins or orbitals brings, so the crystal may be unstable against one.", "The hull is built from a list of measured and predicted phases of these elements, in the same method. Most of those were relaxed by a learned potential and then loosely by DFT, which in a few left the potential's cell as it was.", "In our tests the cohesive energies of 22 transition metals missed by 0.4 eV per atom on average, and a compound carries its elements' errors in proportion.", "The states at the Fermi level are averaged over about 0.1 eV.", "A label such as Ag1 counts that element's sites, in the structure's order.", "The formation energy is relative to double hcp La, fcc Ag and fcc Al."], "values": {"formation_energy_eV_per_atom": -0.395, "energy_above_hull_meV_per_atom": 44, "cohesive_energy_eV_per_atom": 3.86, "band_gap_eV": 0.0, "states_at_fermi_level_per_eV_per_atom": 0.65, "unenhanced_sommerfeld_coefficient_mJ_per_K2_per_mol_of_atoms": 1.54, "density_g_per_cm3": 6.37, "volume_Å3_per_atom": 23.8, "magnetic_order": "none", "dimensions_of_bonding": 3, "is_polar": false, "nearest_neighbours_Å": {"Ag–Al": 2.77, "La–Ag": 3.14}, "neighbours": {"La": "5 Ag (4 at 3.14 and 1 at 3.16 Å), 6 Al (2 at 3.45 and 4 at 3.51 Å) and 4 La at 3.89 Å", "Ag1": "6 Al at 2.77 Å and 3 La at 3.16 Å", "Ag2": "3 Al at 2.99 Å and 6 La at 3.14 Å", "Al": "4 Ag (2 at 2.77 and 2 at 2.99 Å), 2 Al at 2.92 Å and 6 La (2 at 3.45 and 4 at 3.51 Å)"}, "lowest_mixture_of_other_formulas": [{"formula": "LaAg2", "space_group": "Imma", "share_of_atoms": 0.5, "formation_energy_eV_per_atom": -0.3, "structure_is_from": "the Materials Project"}, {"formula": "LaAl2", "space_group": "Fd-3m", "share_of_atoms": 0.5, "formation_energy_eV_per_atom": -0.541, "structure_is_from": "the Materials Project"}], "energy_above_that_mixture_meV_per_atom": 25}, "structure": {"cell": {"a": 7.507, "c": 4.389}, "sites": [["La", "3f", 0.4212, 0, 0], ["Ag", "1a", 0, 0, 0], ["Ag", "2d", "1/3", "2/3", 0.5], ["Al", "3g", 0.7752, 0, 0.5]], "relaxed_in": "r²SCAN", "before_relaxation": {"source": "a calculated one from the Alexandria database", "space_group": "P-62m", "cell": {"a": 7.459, "c": 4.452}, "sites": [["La", "3f", 0.4229, 0, 0], ["Ag", "1a", 0, 0, 0], ["Ag", "2d", "1/3", "2/3", 0.5], ["Al", "3g", 0.7712, 0, 0.5]]}}, "notes_on_the_results": {"notes": ["The crystal lies 44 meV per atom above another structure of this formula, one built by analogy with a form of LaAuAl, in space group Imm2. That structure has a formation energy of −0.439 eV per atom and 24.2 Å³ per atom, and is listed with 6 atoms in its primitive cell. On its own mesh of k-points, that structure's gap is zero in r²SCAN.", "No lower state came from starting with parallel or opposed spins."]}, "run_times": {"relaxation_and_ground_state": ["The learned potential PET-MAD, first guess at the structure, which DFT may not use (9 atoms): 9 s on 4 vCPUs (Intel Xeon).", "r²SCAN single point, 9 runs: from 16 s (9 atoms, 200 k-points, light settings) to 80 s (18 atoms, 100 k-points, spin-polarised, light settings) on 4 vCPUs (Intel Xeon), summing to 5.5 min.", "r²SCAN single point, 3 runs (18 atoms, spin-polarised, light settings): from 48 s (100 k-points) to 95 s (144 k-points) on 16 vCPUs (Intel Xeon), summing to 3.6 min.", "r²SCAN relaxation (9 atoms, 225 k-points, 6 steps): 42 s on 4 vCPUs (Intel Xeon).", "r²SCAN single point with band energies (9 atoms, 243 k-points, bands at 116 k-points): 12 s on 16 vCPUs (Intel Xeon).", "Together these used 85 vCPU-minutes."]}}